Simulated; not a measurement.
{"formula": "Mg(HSeO3)2·4H2O", "space_group": "C2/c", "property": "spin–orbit splittings at the band edges", "method": {"name": "r²SCAN with spin–orbit coupling", "program": "dft", "known_error": "In our tests on 11 semiconductors with no atom heavier than tellurium, r²SCAN's split-off energies were typically 5% under the measured ones (in Carrier and Wei, arXiv:cond-mat/0403409), while its gaps are usually too narrow, and its spin splittings have had only one test against measurement (Sakano et al., arXiv:1205.3005)."}, "notes": ["The bands, and so the gap, were made self-consistent with spin–orbit coupling, with no atom moved.", "The crystal has an inversion, which with time reversal keeps every level twofold, so no band's spins are split.", "Coordinates of k are in the reciprocal axes of the conventional cell.", "The remaining notes are on the crystal's structure and ground state.", "The gap in r²SCAN+rVV10 is typically 20 to 30% too narrow, by our tests."], "values": {"r²SCAN_gap_without_the_coupling_eV": 5.4, "r²SCAN_gap_with_the_coupling_eV": 5.39, "valence_top_at": "zone-boundary point k = (0.5, 0.5, −0.5)", "conduction_bottom_at": "near k = (0, 0.44, 0)", "valence_spin_splitting_meV": 0, "valence_spin_splitting_coefficient_α_eV_Å": 0, "conduction_spin_splitting_meV": 0, "conduction_spin_splitting_coefficient_α_eV_Å": 0}, "structure": {"cell": {"a": 14.54, "b": 7.403, "c": 10.939, "beta": 126.89}, "sites": [["Mg", "4e", 0, 0.0313, 0.25], ["H", "8f", 0.0596, 0.3809, 0.3328], ["H", "8f", 0.0618, 0.3195, 0.8316], ["H", "8f", 0.176, 0.4317, 0.064], ["H", "8f", 0.1792, 0.2291, 0.2272], ["H", "8f", 0.2323, 0.4878, 0.9834], ["Se", "8f", 0.1377, 0.135, 0.6131], ["O", "4e", 0, 0.3031, 0.25], ["O", "4e", 0, 0.7581, 0.25], ["O", "8f", 0.1129, 0.037, 0.1898], ["O", "8f", 0.1398, 0.0339, 0.4782], ["O", "8f", 0.1579, 0.4687, 0.9658], ["O", "8f", 0.2108, 0.3545, 0.2399]], "relaxed_in": "r²SCAN+rVV10", "starting_structure": "a calculated one from the Materials Project"}, "ground_state": {"method": "r²SCAN+rVV10", "program": "dft", "energy_above_hull_meV_per_atom": 0, "magnetic_order": "none"}, "notes_on_the_results": {"notes": ["Without the coupling, neither edge is a threefold level that lies clear of the other bands, so no split-off energy is given."]}, "run_times": {"this_property": ["r²SCAN single point, 2 runs (46 atoms): 8 s (24 k-points) and 17 s (96 k-points) on 16 vCPUs (AMD EPYC).", "r²SCAN single point with band energies, 3 runs (46 atoms, 24 k-points): from 11 s (bands at 30 k-points) to 16 s (bands at 67 k-points) on 16 vCPUs (AMD EPYC), summing to 41 s.", "r²SCAN+SOC single point with band energies (46 atoms, 24 k-points, with a search for the band edges over many further k-points): 31 s on 16 vCPUs (AMD EPYC).", "Together these used 26 vCPU-minutes."]}}